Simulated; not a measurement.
{"formula": "PbBi6Te10", "space_group": "R-3m", "property": "band gap under pressure", "method": {"name": "r²SCAN+rVV10, from cells of slightly less and more volume with the shape and atoms relaxed, at 0 K", "program": "dft", "known_error": "In our tests of r²SCAN on nine mostly stiff crystals without moments, the gap's dE/d ln V was on average 1.0 eV from the measured one and its dE/dP 7 meV per GPa, though a soft crystal's error per GPa can be many times that."}, "notes": ["Its molecules, chains or layers are only weakly bound to one another, so the modulus, and any slope per GPa, is rough.", "The remaining notes are on the crystal's structure and ground state.", "The ground state's band edges weren't searched for again with spin–orbit coupling, so its gap with that may be too wide. The ground state's two gaps alone don't show whether spin–orbit coupling has inverted the bands.", "Without spin–orbit coupling, the gap in r²SCAN+rVV10 of a compound of Pb, Bi or Po can be far wider than the real one, as it is in PbTe and Bi₂Te₃.", "With spin–orbit coupling a gap in r²SCAN+rVV10 is usually too narrow, unless the bands are inverted, so it needn't be nearer the real one than the gap without."], "caution": "Some of these results are doubtful; see the notes after them.", "values": {"gap_slope_with_pressure_meV_per_GPa": -111, "gap_slope_with_log_volume_eV": 3.26, "least_direct_gap_slope_with_log_volume_eV": 3.26, "hydrostatic_bulk_modulus_GPa": 29.3}, "structure": {"cell": {"a": 4.415, "c": 105.404}, "sites": [["Pb", "3a", 0, 0, 0], ["Bi", "6c", 0, 0, 0.2353], ["Bi", "6c", 0, 0, 0.2954], ["Bi", "6c", 0, 0, 0.47], ["Te", "6c", 0, 0, 0.054], ["Te", "6c", 0, 0, 0.1173], ["Te", "6c", 0, 0, 0.1806], ["Te", "6c", 0, 0, 0.3519], ["Te", "6c", 0, 0, 0.4153]], "relaxed_in": "r²SCAN+rVV10", "starting_structure": "a calculated one from the Materials Project"}, "ground_state": {"method": "r²SCAN+rVV10", "program": "dft", "energy_above_hull_meV_per_atom": 0, "band_gap_eV": 0.68, "band_gap_with_spin_orbit_eV": 0.09, "magnetic_order": "none"}, "notes_on_the_results": {"notes": ["With 2% less and more volume (steps of 0.02 in ln V), and the shape and atoms relaxed, the pressure changes by +0.65 and −0.52 GPa, which is a bulk modulus of 29.3 GPa. Each 1% of volume changes a by 0.18% and c by 0.63%.", "The r²SCAN+rVV10 gap changes by −63 meV when squeezed and by +67 meV when stretched, so dE/d ln V is 3.26 eV and dE/dP is −111.3 meV per GPa.", "The gap stays direct, so the least direct gap has nearly the same slope.", "Spin–orbit coupling more than halves the gap in r²SCAN+rVV10, so these values, which leave it out, may be far off."]}, "run_times": {"this_property": ["r²SCAN+rVV10 relaxation in a fixed cell, 7 runs (17 atoms, 100 k-points): from 10 s (1 step) to 32 s (5 steps) on 16 vCPUs (AMD EPYC), summing to 2.6 min.", "r²SCAN+rVV10 single point with band energies, 3 runs (17 atoms, 49 k-points, bands at 16 k-points): 10 to 12 s each on 16 vCPUs (AMD EPYC), summing to 32 s.", "Together these used 50 vCPU-minutes."]}}